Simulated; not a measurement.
{"material": "Pt(111) on LaPO₄(001) (monazite structure)", "family": "metal films on oxides and halides", "design": {"metal": "Pt(111)", "substrate": "LaPO4(001)"}, "interface": "Pt(111) on LaPO₄(001) (monazite structure)", "metal_structure": "fcc", "model": "A clean film on a clean face, at 0 K. It is strained to a common cell with at least six of its atoms to a layer, and never to a smaller one or a multiple of that, even where the two lattices match, so it usually meets the face at many different sites. The work of adhesion is the work to part them, or twice the metal's surface energy if that is less. The contact angle follows from it by the Young–Dupré equation.", "method": "r²SCAN+rVV10 with PAW at 450 eV, in the DFT code. The learned potential PET-MAD searched for the face's reconstruction and the film's placing, and DFT relaxed the lowest that it found, with the ceramic's lower half held and the film's outer layers rigid. There is no dipole correction. Each material's crystal and surface energy, and an insulator's band edges, were calculated once beforehand, and aren't among this design's timed runs.", "check_against_measurements": {"summary": "The work of adhesion was compared with published wetting, mostly read at second hand (Harding 1970, Ogino 1973, Li 1992, Gladkikh 2015, and others). Nearly all is of liquid drops, whose works were divided by 0.78, the median ratio of the liquids' measured tensions to the calculated surface energies. On 46 pairs, changes were 0.73 J/m² off, against 0.84 for predicting none, but changes of substrate alone were no better than predicting none, and Fe, Co and Ni on silica came out about 1 J/m² too low. So the least change is supported only for a change of metal. A single contact angle, fitted to all pairs, does better, at 0.60. Pairs that reacted in the laboratory were left out, though some are allowed here, such as Ti on MgO. The angle was not scored, and the height and the barrier are unchecked. Three pairs that were found later, on Y₂O₃ and BaTiO₃, were missed by 0.4 to 0.6 J/m², and leave those figures nearly as they are. Only 16 of the listed crystals were compared, so the rest are unchecked, as are films of Sb, Bi and compounds.", "properties": {"work of adhesion": {"bar": "missed, with an error in a change of 0.73 J/m² where at most 0.45 was allowed, and 73% of signs right where 80% were needed", "least_change_taken_as_resolved": "0.8 J/m²"}}, "failed": {"a work of adhesion's change between two substrates": "an error in a change of 0.68 J/m², against a bar of 0.45 and 0.60 for predicting no change"}}, "work_of_adhesion_J_per_m2": 0.84, "work_to_part_J_per_m2": 0.84, "work_to_part_before_sides_relax_J_per_m2": 1.05, "work_to_part_by_PET_MAD_J_per_m2": 0.44, "given_back_as_sides_relax_J_per_m2": {"film": 0.03, "ceramic": 0.18}, "contact_angle_degrees": 127, "metal_surface_energy_J_per_m2": 2.1, "ceramic_surface_energy_mean_of_both_faces_J_per_m2": 0.88, "first_layer_above_highest_ceramic_atom_angstrom": 2.0, "first_layer_to_nearest_ceramic_atom": {"Pt–O": {"least_angstrom": 2.1, "mean_angstrom": 2.92, "film_atoms": 14, "film_atoms_near_the_least": 3, "near_means_within_angstrom": 0.35}, "Pt–P": {"least_angstrom": 3.24, "mean_angstrom": 3.83, "film_atoms": 14, "film_atoms_near_the_least": 5, "near_means_within_angstrom": 0.35}, "Pt–La": {"least_angstrom": 3.23, "mean_angstrom": 3.77, "film_atoms": 14, "film_atoms_near_the_least": 5, "near_means_within_angstrom": 0.35}}, "in_the_top_angstrom_of_a_cell_of_the_bare_face": "3 O and 1 P", "area_angstrom2": 91.8, "film_principal_strains": [0.0207, -0.0378], "angle_as_laid_between_film_shortest_in_plane_bond_and_face_shortest_repeat_degrees": 10.3, "k_mesh": [4, 2, 1], "electron_barrier_with_HSE06_edges_eV": 4.21, "ceramic_HSE06_gap_on_its_mesh_eV": 7.56, "barrier_range_over_the_middle_atoms_eV": 0.29, "barrier_definition": "The bulk's HSE06 conduction edge, lined up on the electrostatic potential at the slab's middle atoms, less the slab's r²SCAN+rVV10 Fermi level. The range is the span of those atoms' line-ups. That span is between single sites of a thin, relaxed slab, and isn't the mean's error. In 173 test designs the innermost atoms alone moved the mean by at most about 0.25 eV.", "bulk_HSE06_and_r2SCAN_edges_seconds_on_16_CPUs": 391, "crystals": ["LaPO₄ is indexed in P21/c, with a = 6.492 Å, b = 7.067 Å, c = 8.277 Å, β = 126.6°, as DFT relaxed it. It started from the Crystallography Open Database's entry 9001647, which PET-MAD relaxed first."], "structure_relaxed_by_PET_MAD": {"cell_angstrom": [[0.0, 7.067, 0.0], [-12.985, 0.0, 0.0], [0.0, 0.0, 32.658]], "elements": ["O", "O", "O", "O", "O", "O", "P", "P", "La", "La", "O", "O", "O", "O", "La", "La", "P", "P", "O", "O", "O", "O", "O", "O", "O", "O", "O", "O", "O", "O", "P", "P", "La", "La", "O", "O", "O", "O", "La", "La", "P", "P", "O", "O", "O", "O", "O", "O", "O", "O", "O", "O", "O", "O", "P", "P", "La", "La", "O", "O", "O", "O", "La", "La", "P", "P", "O", "O", "O", "O", "O", "O", "O", "O", "O", "O", "O", "O", "P", "P", "La", "La", "O", "O", "O", "O", "La", "La", "P", "P", "O", "O", "O", "O", "O", "O", "Pt", "Pt", "Pt", "Pt", "Pt", "Pt", "Pt", "Pt", "Pt", "Pt", "Pt", "Pt", "Pt", "Pt", "Pt", "Pt", "Pt", "Pt", "Pt", "Pt", "Pt", "Pt", "Pt", "Pt", "Pt", "Pt", "Pt", "Pt", "Pt", "Pt", "Pt", "Pt", "Pt", "Pt", "Pt", "Pt", "Pt", "Pt", "Pt", "Pt", "Pt", "Pt", "Pt", "Pt", "Pt", "Pt", "Pt", "Pt", "Pt", "Pt", "Pt", "Pt", "Pt", "Pt", "Pt", "Pt"], "positions_angstrom": [[-2.747, 4.569, 5.5], [-9.239, 4.569, 5.5], [-4.834, 5.979, 6.173], [-11.326, 5.979, 6.173], [-2.872, 1.461, 6.116], [-9.364, 1.461, 6.116], [-3.884, 4.799, 6.497], [-10.376, 4.799, 6.497], [-0.722, 4.774, 6.806], [-7.214, 4.774, 6.806], [-0.865, 0.094, 6.893], [-7.358, 0.094, 6.893], [-4.889, 3.61, 6.661], [-11.381, 3.61, 6.661], [-5.006, 1.177, 7.192], [-11.499, 1.177, 7.192], [-1.877, 1.218, 7.222], [-8.37, 1.218, 7.222], [-3.092, 5.051, 7.824], [-9.584, 5.051, 7.824], [-0.953, 2.432, 7.559], [-7.445, 2.432, 7.559], [-2.699, 0.913, 8.509], [-9.191, 0.913, 8.509], [-5.349, 6.437, 8.881], [-11.841, 6.437, 8.881], [-0.707, 4.799, 9.354], [-7.199, 4.799, 9.354], [-5.318, 2.118, 9.42], [-11.81, 2.118, 9.42], [-6.325, 5.946, 9.961], [-12.818, 5.946, 9.961], [-3.127, 5.952, 10.063], [-9.619, 5.952, 10.063], [-3.387, 3.492, 10.309], [-9.879, 3.492, 10.309], [-0.832, 7.02, 10.408], [-7.325, 7.02, 10.408], [-1.141, 2.402, 10.437], [-7.633, 2.402, 10.437], [-4.416, 2.398, 10.63], [-10.909, 2.398, 10.63], [-5.423, 5.467, 11.097], [-11.915, 5.467, 11.097], [-3.589, 1.175, 11.101], [-10.082, 1.175, 11.101], [-5.395, 2.762, 11.758], [-11.887, 2.762, 11.758], [-1.339, 4.302, 12.088], [-7.867, 4.319, 12.078], [-3.162, 5.879, 12.715], [-9.704, 5.879, 12.744], [-1.323, 1.571, 12.746], [-7.848, 1.585, 12.744], [-2.325, 4.671, 13.216], [-8.833, 4.685, 13.222], [-5.614, 4.668, 13.429], [-12.113, 4.649, 13.426], [-5.946, 0.061, 13.472], [-12.412, 0.048, 13.515], [-3.351, 3.573, 13.536], [-9.84, 3.576, 13.578], [-3.64, 1.101, 13.751], [-10.147, 1.108, 13.786], [-0.444, 1.134, 13.923], [-6.941, 1.152, 13.899], [-1.428, 4.976, 14.42], [-7.92, 5.029, 14.399], [-6.076, 2.312, 14.469], [-12.582, 2.299, 14.509], [-1.454, 0.636, 14.964], [-7.928, 0.689, 14.984], [-4.022, 6.175, 15.304], [-10.462, 6.174, 15.436], [-5.795, 4.692, 16.25], [-12.261, 4.707, 16.367], [-3.732, 2.049, 15.98], [-10.29, 2.003, 16.054], [-4.863, 5.897, 16.575], [-11.362, 5.94, 16.672], [-1.666, 5.916, 16.749], [-8.145, 5.935, 16.723], [-1.866, 3.486, 16.998], [-8.308, 3.477, 16.777], [-5.85, 7.046, 16.883], [-12.364, 7.084, 16.911], [-6.098, 2.359, 17.121], [-12.569, 2.392, 17.253], [-2.838, 2.309, 17.199], [-9.298, 2.369, 17.167], [-3.88, 5.636, 17.698], [-10.392, 5.762, 17.844], [-1.92, 1.141, 17.582], [-8.422, 1.183, 17.609], [-3.945, 2.586, 18.255], [-10.273, 2.863, 18.263], [-4.147, 2.309, 20.334], [-3.232, 6.82, 20.329], [-2.277, 4.342, 20.295], [-6.933, 2.81, 20.203], [-6.022, 0.268, 20.249], [-5.118, 4.835, 20.292], [-9.734, 3.329, 20.266], [-8.771, 0.763, 20.32], [-7.825, 5.337, 20.122], [-12.57, 3.813, 20.207], [-11.665, 1.265, 20.328], [-10.719, 5.836, 20.165], [-14.348, 1.797, 20.337], [-13.486, 6.325, 20.178], [-3.783, 3.792, 22.629], [-2.87, 1.246, 22.63], [-1.913, 5.79, 22.625], [-6.584, 4.279, 22.59], [-5.629, 1.768, 22.566], [-4.736, 6.302, 22.629], [-9.344, 4.753, 22.508], [-8.416, 2.257, 22.614], [-7.506, 6.794, 22.606], [-12.091, 5.292, 22.552], [-11.203, 2.764, 22.62], [-10.264, 0.224, 22.581], [-13.969, 3.268, 22.63], [-13.054, 0.725, 22.636], [-3.434, 5.279, 24.892], [-2.507, 2.755, 24.892], [-1.579, 0.232, 24.892], [-6.216, 5.784, 24.892], [-5.289, 3.26, 24.892], [-4.362, 0.736, 24.892], [-8.999, 6.289, 24.892], [-8.072, 3.765, 24.892], [-7.144, 1.241, 24.892], [-11.781, 6.794, 24.892], [-10.854, 4.27, 24.892], [-9.926, 1.746, 24.892], [-13.636, 4.774, 24.892], [-12.709, 2.251, 24.892], [-4.052, 2.251, 27.158], [-3.125, 6.794, 27.158], [-2.198, 4.27, 27.158], [-6.835, 2.755, 27.158], [-5.907, 0.231, 27.158], [-4.98, 4.774, 27.158], [-9.617, 3.26, 27.158], [-8.69, 0.736, 27.158], [-7.762, 5.279, 27.158], [-12.4, 3.765, 27.158], [-11.472, 1.241, 27.158], [-10.545, 5.784, 27.158], [-14.255, 1.746, 27.158], [-13.327, 6.289, 27.158]]}, "structure_relaxed_by_DFT": {"cell_angstrom": [[0.0, 7.067, 0.0], [-12.985, 0.0, 0.0], [0.0, 0.0, 32.658]], "elements": ["O", "O", "O", "O", "O", "O", "P", "P", "La", "La", "O", "O", "O", "O", "La", "La", "P", "P", "O", "O", "O", "O", "O", "O", "O", "O", "O", "O", "O", "O", "P", "P", "La", "La", "O", "O", "O", "O", "La", "La", "P", "P", "O", "O", "O", "O", "O", "O", "O", "O", "O", "O", "O", "O", "P", "P", "La", "La", "O", "O", "O", "O", "La", "La", "P", "P", "O", "O", "O", "O", "O", "O", "O", "O", "O", "O", "O", "O", "P", "P", "La", "La", "O", "O", "O", "O", "La", "La", "P", "P", "O", "O", "O", "O", "O", "O", "Pt", "Pt", "Pt", "Pt", "Pt", "Pt", "Pt", "Pt", "Pt", "Pt", "Pt", "Pt", "Pt", "Pt", "Pt", "Pt", "Pt", "Pt", "Pt", "Pt", "Pt", "Pt", "Pt", "Pt", "Pt", "Pt", "Pt", "Pt", "Pt", "Pt", "Pt", "Pt", "Pt", "Pt", "Pt", "Pt", "Pt", "Pt", "Pt", "Pt", "Pt", "Pt", "Pt", "Pt", "Pt", "Pt", "Pt", "Pt", "Pt", "Pt", "Pt", "Pt", "Pt", "Pt", "Pt", "Pt"], "positions_angstrom": [[-2.747, 4.569, 5.5], [-9.239, 4.569, 5.5], [-4.834, 5.979, 6.173], [-11.326, 5.979, 6.173], [-2.872, 1.461, 6.116], [-9.364, 1.461, 6.116], [-3.884, 4.799, 6.497], [-10.376, 4.799, 6.497], [-0.722, 4.774, 6.806], [-7.214, 4.774, 6.806], [-0.865, 0.094, 6.893], [-7.358, 0.094, 6.893], [-4.889, 3.61, 6.661], [-11.381, 3.61, 6.661], [-5.006, 1.177, 7.192], [-11.499, 1.177, 7.192], [-1.877, 1.218, 7.222], [-8.37, 1.218, 7.222], [-3.092, 5.051, 7.824], [-9.584, 5.051, 7.824], [-0.953, 2.432, 7.559], [-7.445, 2.432, 7.559], [-2.699, 0.913, 8.509], [-9.191, 0.913, 8.509], [-5.349, 6.437, 8.881], [-11.841, 6.437, 8.881], [-0.707, 4.799, 9.354], [-7.199, 4.799, 9.354], [-5.318, 2.118, 9.42], [-11.81, 2.118, 9.42], [-6.325, 5.946, 9.961], [-12.818, 5.946, 9.961], [-3.127, 5.952, 10.063], [-9.619, 5.952, 10.063], [-3.387, 3.492, 10.309], [-9.879, 3.492, 10.309], [-0.832, 7.02, 10.408], [-7.325, 7.02, 10.408], [-1.141, 2.402, 10.437], [-7.633, 2.402, 10.437], [-4.416, 2.398, 10.63], [-10.909, 2.398, 10.63], [-5.423, 5.467, 11.097], [-11.915, 5.467, 11.097], [-3.589, 1.175, 11.101], [-10.082, 1.175, 11.101], [-5.395, 2.762, 11.758], [-11.887, 2.762, 11.758], [-1.339, 4.309, 12.073], [-7.861, 4.314, 12.08], [-3.164, 5.883, 12.714], [-9.702, 5.877, 12.742], [-1.329, 1.575, 12.728], [-7.858, 1.571, 12.737], [-2.324, 4.673, 13.201], [-8.829, 4.683, 13.22], [-5.618, 4.665, 13.404], [-12.113, 4.651, 13.399], [-5.951, 0.056, 13.474], [-12.419, 0.052, 13.51], [-3.346, 3.574, 13.525], [-9.835, 3.574, 13.578], [-3.646, 1.103, 13.714], [-10.15, 1.106, 13.755], [-0.451, 1.142, 13.907], [-6.948, 1.147, 13.891], [-1.422, 4.979, 14.405], [-7.916, 5.034, 14.398], [-6.082, 2.314, 14.45], [-12.593, 2.309, 14.496], [-1.463, 0.649, 14.952], [-7.925, 0.696, 14.995], [-4.017, 6.166, 15.306], [-10.466, 6.155, 15.427], [-5.79, 4.672, 16.253], [-12.272, 4.7, 16.37], [-3.747, 2.034, 15.941], [-10.308, 1.977, 16.024], [-4.863, 5.882, 16.571], [-11.373, 5.936, 16.658], [-1.688, 5.921, 16.67], [-8.161, 5.917, 16.697], [-1.884, 3.483, 16.949], [-8.312, 3.444, 16.72], [-5.86, 7.024, 16.878], [-12.377, 7.078, 16.886], [-6.108, 2.333, 17.064], [-12.576, 2.388, 17.219], [-2.858, 2.311, 17.157], [-9.32, 2.36, 17.13], [-3.879, 5.634, 17.696], [-10.4, 5.766, 17.832], [-1.955, 1.142, 17.572], [-8.475, 1.168, 17.622], [-3.971, 2.603, 18.202], [-10.288, 2.905, 18.202], [-4.122, 2.278, 20.268], [-3.211, 6.78, 20.282], [-2.241, 4.294, 20.268], [-6.91, 2.786, 20.16], [-6.003, 0.248, 20.205], [-5.107, 4.809, 20.247], [-9.71, 3.287, 20.205], [-8.745, 0.747, 20.22], [-7.81, 5.308, 20.085], [-12.532, 3.775, 20.178], [-11.624, 1.231, 20.263], [-10.672, 5.804, 20.095], [-14.323, 1.751, 20.26], [-13.442, 6.292, 20.156], [-3.783, 3.809, 22.543], [-2.87, 1.27, 22.545], [-1.909, 5.81, 22.552], [-6.589, 4.297, 22.516], [-5.64, 1.781, 22.5], [-4.734, 6.318, 22.547], [-9.345, 4.784, 22.436], [-8.422, 2.274, 22.52], [-7.507, 6.81, 22.518], [-12.084, 5.308, 22.478], [-11.202, 2.773, 22.53], [-10.255, 0.242, 22.491], [-13.962, 3.279, 22.551], [-13.06, 0.737, 22.547], [-3.445, 5.31, 24.797], [-2.517, 2.786, 24.797], [-1.59, 0.263, 24.797], [-6.227, 5.815, 24.797], [-5.3, 3.291, 24.797], [-4.372, 0.767, 24.797], [-9.009, 6.32, 24.797], [-8.082, 3.796, 24.797], [-7.154, 1.272, 24.797], [-11.792, 6.825, 24.797], [-10.864, 4.301, 24.797], [-9.937, 1.777, 24.797], [-13.647, 4.806, 24.797], [-12.719, 2.282, 24.797], [-4.063, 2.282, 27.063], [-3.135, 6.825, 27.063], [-2.208, 4.301, 27.063], [-6.845, 2.786, 27.063], [-5.918, 0.262, 27.063], [-4.99, 4.806, 27.063], [-9.628, 3.291, 27.063], [-8.7, 0.767, 27.063], [-7.773, 5.31, 27.063], [-12.41, 3.796, 27.063], [-11.483, 1.272, 27.063], [-10.555, 5.815, 27.063], [-14.265, 1.777, 27.063], [-13.338, 6.32, 27.063]]}, "run_times": ["search of a film's placings with PET-MAD (152 atoms): 167 s on 16 vCPUs (Intel Xeon).", "r²SCAN+rVV10 relaxation of a slab, 5 runs (56 to 152 atoms): 66 to 824 s each on 16 vCPUs (AMD EPYC, Intel Xeon).", "r²SCAN+rVV10 levels of a slab (152 atoms): 139 s on 16 vCPUs (AMD EPYC)."]}